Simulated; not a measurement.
{"material": "amorphous SiO₂/largely crystalline HfO₂ with an oxide layer of 50% Sc and 50% Y", "family": "dipole layers between amorphous silica and largely crystalline hafnia", "design": {"dopant": "Y", "codopant": "Sc", "share": 50}, "added_cations_1e14_per_cm2": {"Sc": 3.63, "Y": 3.63}, "method": "Learned potentials made this structure. NEP89 quenched the two films, and PET-MAD relaxed them, and then, with every mass set to 25 u, melted the middle of the stack at 5000 K, held it at 3200 K for 4.5 ps, cooled it to 1400 K in 9 ps and then to 100 K, and relaxed it. r²SCAN at 500 eV (PAW, Γ point, dipole correction) then relaxed it for up to 12 steps, towards 0.12 eV/Å. Atoms tagged 0 stayed where the potentials put them, and those tagged 2 moved as one body. The undoped stacks' and crystalline oxides' values were calculated beforehand in the DFT code, with the same PAW files. A threshold shift is the vacuum step of a blank, which is the same stack with a layer of HfO₂, less this stack's.", "check_against_measurements": "This method missed its check: for six elements, differences between mean shifts were 0.32 V off, where 0.25 was allowed and predicting no change gives 0.44. That supports a large change's direction, and not its size. The other quantities are unchecked. Measured with Sc alone, in other stacks: −0.05 V for a whole film of its oxide, with fixed charge taken out (Adachi et al., ECS Transactions 11(4), 157, 2007). Measured with Y alone, in other stacks: −0.14 V for 0.1 nm of its oxide, and −0.22 V for 0.7 nm (Zheng et al., IEEE Transactions on Electron Devices, 2022).", "limits": "There is no silicon channel, gate metal or fixed charge, and the layer was put at the interface by hand. The potentials have no explicit long-range electrostatics. PET-MAD's energies favour large dipoles more than r²SCAN's do, so it probably exaggerates differences between layers. The slab's free faces can set its gap. The melt's height is fixed by an assumed volume for each oxide, which the added thickness mostly repeats.", "note": "This is one small glass. Its step scatters from glass to glass by 0.6 to 1.2 V, depending on the layer, so only the mean of many is a prediction. A state's shares are as the DFT code divides it among the atoms, and another division would give other shares.", "zero_of_the_shifts": "The blank only adds HfO₂ to HfO₂, which should shift nothing, yet its vacuum step lies 0.26 ± 0.05 V from that of the stack with no layer, for an unknown cause. So the zero of these shifts is unsure by about that much, and those from the blank were mostly more negative than the measured ones.", "threshold_shift_of_all_cells_V": {"mean": -0.287, "standard_error": 0.081, "cells": 128, "mean_from_the_stack_with_no_layer": -0.023}, "r2SCAN": {"vacuum_step_hafnia_less_silica_eV": -2.558, "slab_gap_eV": 3.584, "highest_filled_state_shares": {"O": 0.95, "Si": 0.03, "Hf": 0.0, "Sc": 0.0, "Y": 0.02}, "lowest_empty_state_shares": {"O": 0.39, "Si": 0.0, "Hf": 0.61, "Sc": 0.0, "Y": 0.0}, "threshold_shift_V": 0.701, "largest_force_left_eV_per_angstrom": 0.794, "dopants": {"Sc": {"effective_coordination_number": 4.68, "oxygen_bond_angstrom": 2.043, "share_of_its_oxygens_on_Si": 0.24, "share_of_its_oxygens_on_Hf": 0.65}, "Y": {"effective_coordination_number": 5.26, "oxygen_bond_angstrom": 2.273, "share_of_its_oxygens_on_Si": 0.47, "share_of_its_oxygens_on_Hf": 0.42}}, "Si_O_Si_bridges": 44, "oxygens_on_one_Si": 8, "O_O_bonds": 0}, "structure_from_the_learned_potentials": {"cell_angstrom": [10.5, 10.5, 29.0], "elements": "O O Si O Si O O O O O Si Si O O O O O O O Si O O Si O O O O O Si O O O O Si O Si O Si O O Si O O O Si O O O Si O Si Si Si Si Si O O O O O O O O O Si Si Si Si O Si O Si Hf O O O Hf Hf O O O O O O Hf Hf O O O O O O O O O O O O O O O Hf Hf O O Hf Hf O O Hf Hf O O O Hf O O Hf Hf Hf O Hf O O O O O Hf O O Hf Hf O Hf O O O O Hf Hf O O Hf Hf Sc Y O O Y Sc O O Sc O Y Sc O O O O Y O O O", "tags": "00010011011110000011101100110101000001010110010010111111110011111000000011221221212122212111122122222211211112222122112211212112221121111212111211111111111111111111", "positions_angstrom": [[3.497, 2.172, 6.26], [4.709, 10.22, 8.587], [0.591, 2.062, 8.622], [7.423, 2.57, 9.331], [2.102, 1.363, 6.27], [1.678, 7.81, 5.162], [0.786, 2.018, 10.22], [2.698, 3.452, 11.23], [9.574, 1.588, 8.278], [8.692, 0.543, 10.476], [6.739, 3.98, 9.762], [10.129, 5.848, 12.152], [5.277, 3.695, 10.588], [1.025, 2.388, 5.605], [9.637, 4.157, 6.353], [4.038, 8.484, 5.814], [7.383, 0.137, 8.229], [5.687, 0.768, 6.42], [4.642, 7.953, 10.881], [3.919, 4.467, 11.113], [10.253, 6.127, 10.503], [10.448, 8.305, 8.895], [4.557, 1.018, 9.561], [7.502, 4.656, 10.977], [1.365, 6.654, 7.543], [8.922, 6.267, 7.974], [8.257, 7.743, 10.176], [2.313, 7.879, 9.821], [2.509, 8.99, 5.92], [8.728, 6.636, 12.569], [2.26, 10.498, 5.395], [3.133, 1.05, 10.254], [4.19, 7.248, 8.191], [8.236, 1.189, 9.097], [9.948, 6.637, 5.627], [6.011, 10.142, 7.561], [7.526, 5.428, 5.933], [3.768, 7.194, 9.755], [5.747, 3.474, 6.335], [4.827, 9.947, 12.798], [4.978, 2.168, 6.875], [9.93, 4.229, 12.414], [8.001, 3.112, 13.968], [4.911, 2.234, 8.518], [9.001, 5.64, 6.482], [6.758, 8.272, 12.279], [5.216, 6.1, 6.295], [1.629, 1.094, 7.819], [9.512, 3.013, 13.407], [0.963, 3.523, 7.982], [5.168, 8.387, 12.341], [9.472, 7.034, 9.345], [5.723, 0.768, 12.386], [2.114, 1.932, 11.177], [8.245, 7.966, 11.791], [3.606, 5.633, 10.067], [4.33, 5.063, 12.557], [0.038, 2.947, 14.637], [6.573, 4.87, 8.388], [2.074, 9.091, 7.473], [7.282, 0.485, 12.691], [5.634, 0.938, 10.777], [9.674, 1.414, 12.807], [2.217, 9.262, 14.733], [8.729, 0.308, 12.044], [6.244, 4.941, 6.781], [4.938, 7.596, 6.823], [1.471, 7.997, 8.468], [6.199, 8.6, 7.095], [1.042, 6.544, 5.944], [1.518, 5.007, 5.66], [0.704, 3.779, 6.38], [9.858, 8.757, 19.706], [6.274, 2.13, 18.099], [6.324, 6.474, 22.022], [9.824, 3.951, 21.833], [6.274, 3.698, 19.637], [8.074, 5.359, 22.315], [8.07, 9.238, 23.768], [8.124, 10.376, 20.228], [6.324, 3.95, 21.831], [8.028, 5.144, 20.143], [2.824, 6.474, 22.024], [9.636, 9.977, 18.068], [4.573, 5.36, 22.314], [1.072, 0.111, 22.3], [8.077, 6.799, 23.835], [9.91, 6.996, 18.512], [9.823, 1.231, 22.014], [2.816, 10.12, 18.066], [8.083, 7.817, 19.892], [0.714, 6.528, 13.15], [4.582, 5.107, 20.109], [4.571, 9.239, 23.772], [4.574, 6.798, 23.838], [2.918, 4.929, 18.007], [6.321, 9.202, 21.819], [4.572, 3.985, 23.784], [9.824, 6.477, 22.013], [4.571, 1.543, 23.829], [9.824, 9.205, 21.817], [6.324, 7.949, 23.405], [4.636, 6.169, 17.947], [5.943, 7.443, 18.737], [2.824, 9.2, 21.818], [7.966, 6.39, 18.299], [9.612, 3.885, 19.655], [1.043, 4.788, 19.938], [7.986, 2.622, 19.977], [1.072, 5.359, 22.313], [9.824, 7.947, 23.4], [1.074, 3.985, 23.785], [1.073, 1.543, 23.831], [5.614, 4.523, 14.856], [2.824, 7.948, 23.405], [2.822, 1.226, 22.013], [8.411, 1.458, 16.514], [4.321, 1.112, 18.342], [9.823, 2.693, 23.413], [6.323, 2.692, 23.411], [4.626, 10.141, 19.988], [8.125, 1.142, 18.577], [8.072, 3.985, 23.787], [6.637, 10.064, 15.28], [2.822, 3.95, 21.829], [3.188, 7.401, 18.709], [1.247, 6.822, 16.417], [4.572, 0.11, 22.299], [1.068, 6.798, 23.835], [6.323, 1.226, 22.017], [8.267, 9.464, 16.26], [2.972, 3.809, 19.699], [8.073, 1.543, 23.833], [2.723, 9.051, 19.739], [1.055, 10.314, 20.135], [4.424, 7.027, 16.18], [1.144, 7.784, 19.941], [1.072, 9.238, 23.771], [1.364, 6.415, 18.31], [8.073, 0.113, 22.299], [6.885, 10.055, 18.01], [9.895, 9.345, 15.066], [6.505, 9.069, 19.697], [2.823, 2.692, 23.409], [4.291, 5.794, 14.504], [6.356, 1.823, 15.517], [9.184, 9.257, 12.23], [10.083, 2.168, 18.642], [0.921, 0.584, 14.382], [1.06, 0.762, 18.206], [5.398, 2.03, 13.322], [0.856, 1.384, 16.397], [9.941, 2.808, 16.532], [6.332, 4.966, 18.032], [6.386, 4.058, 12.816], [0.792, 7.819, 14.779], [1.915, 1.296, 12.609], [9.254, 4.538, 17.783], [4.607, 2.555, 19.909], [4.608, 7.625, 13.636], [4.36, 9.229, 15.334], [4.52, 0.892, 16.365], [2.557, 2.152, 18.618], [7.927, 7.599, 16.714]]}, "structure_after_r2SCAN": {"cell_angstrom": [10.5, 10.5, 29.0], "elements": "O O Si O Si O O O O O Si Si O O O O O O O Si O O Si O O O O O Si O O O O Si O Si O Si O O Si O O O Si O O O Si O Si Si Si Si Si O O O O O O O O O Si Si Si Si O Si O Si Hf O O O Hf Hf O O O O O O Hf Hf O O O O O O O O O O O O O O O Hf Hf O O Hf Hf O O Hf Hf O O O Hf O O Hf Hf Hf O Hf O O O O O Hf O O Hf Hf O Hf O O O O Hf Hf O O Hf Hf Sc Y O O Y Sc O O Sc O Y Sc O O O O Y O O O", "tags": "00010011011110000011101100110101000001010110010010111111110011111000000011221221212122212111122122222211211112222122112211212112221121111212111211111111111111111111", "positions_angstrom": [[3.497, 2.172, 6.26], [4.709, 10.22, 8.587], [0.591, 2.062, 8.622], [7.452, 2.578, 9.397], [2.102, 1.363, 6.27], [1.678, 7.81, 5.162], [0.782, 2.022, 10.221], [2.688, 3.491, 11.19], [9.574, 1.588, 8.278], [8.696, 0.466, 10.43], [6.71, 3.984, 9.794], [10.254, 5.697, 11.959], [5.251, 3.658, 10.555], [1.025, 2.388, 5.605], [9.637, 4.157, 6.353], [4.038, 8.484, 5.814], [7.383, 0.137, 8.229], [5.687, 0.768, 6.42], [4.743, 8.127, 10.732], [3.973, 4.447, 11.19], [10.322, 6.039, 10.349], [10.448, 8.305, 8.895], [4.584, 1.02, 9.537], [7.426, 4.659, 11.052], [1.365, 6.654, 7.543], [8.922, 6.267, 7.974], [8.28, 7.651, 10.164], [2.322, 7.882, 9.821], [2.509, 8.99, 5.92], [8.921, 6.519, 12.499], [2.26, 10.498, 5.395], [3.146, 1.086, 10.162], [4.19, 7.248, 8.191], [8.236, 1.189, 9.097], [9.948, 6.637, 5.627], [6.011, 10.142, 7.561], [7.526, 5.428, 5.933], [3.805, 7.251, 9.757], [5.747, 3.474, 6.335], [5.015, 9.915, 12.774], [4.978, 2.168, 6.875], [10.013, 4.086, 12.179], [8.253, 2.984, 13.891], [4.911, 2.234, 8.518], [9.001, 5.64, 6.482], [6.817, 8.043, 12.285], [5.216, 6.1, 6.295], [1.629, 1.094, 7.819], [9.735, 2.884, 13.231], [0.963, 3.523, 7.982], [5.245, 8.35, 12.23], [9.499, 7.014, 9.3], [5.809, 0.793, 12.337], [2.158, 1.96, 11.097], [8.311, 7.822, 11.772], [3.721, 5.745, 10.284], [4.398, 4.829, 12.707], [0.414, 2.878, 14.309], [6.573, 4.87, 8.388], [2.074, 9.091, 7.473], [7.381, 0.484, 12.67], [5.668, 0.917, 10.746], [9.814, 1.249, 12.713], [2.502, 8.961, 14.503], [8.803, 0.2, 11.974], [6.244, 4.941, 6.781], [4.938, 7.596, 6.823], [1.471, 7.997, 8.468], [6.199, 8.6, 7.095], [1.042, 6.544, 5.944], [1.518, 5.007, 5.66], [0.704, 3.779, 6.38], [10.777, 8.195, 19.103], [7.158, 1.492, 17.654], [7.236, 5.816, 21.477], [10.736, 3.293, 21.288], [7.173, 3.126, 19.094], [8.986, 4.7, 21.77], [8.982, 8.58, 23.223], [9.021, 9.712, 19.699], [7.236, 3.291, 21.286], [8.952, 4.53, 19.62], [3.736, 5.815, 21.479], [10.503, 9.45, 17.525], [5.485, 4.701, 21.769], [1.984, -0.547, 21.755], [8.989, 6.141, 23.29], [10.865, 6.596, 17.674], [10.735, 0.572, 21.469], [3.704, 9.487, 17.476], [9.04, 7.176, 19.298], [0.94, 6.271, 12.881], [5.52, 4.47, 19.604], [5.483, 8.58, 23.227], [5.486, 6.14, 23.293], [3.836, 4.328, 17.452], [7.233, 8.544, 21.274], [5.484, 3.327, 23.239], [10.736, 5.818, 21.468], [5.484, 0.885, 23.284], [10.736, 8.546, 21.272], [7.236, 7.29, 22.86], [5.576, 5.577, 17.085], [6.836, 6.738, 18.213], [3.736, 8.541, 21.273], [8.898, 5.767, 17.749], [10.53, 3.255, 19.193], [1.957, 4.235, 19.423], [8.883, 2.021, 19.465], [1.985, 4.701, 21.768], [10.736, 7.288, 22.855], [1.986, 3.327, 23.24], [1.985, 0.884, 23.286], [5.779, 4.866, 15.131], [3.736, 7.29, 22.86], [3.735, 0.567, 21.468], [9.248, 0.947, 16.041], [5.213, 0.541, 17.96], [10.736, 2.034, 22.868], [7.235, 2.033, 22.866], [5.506, 9.479, 19.48], [9.024, 0.526, 18.092], [8.984, 3.326, 23.242], [7.256, 9.525, 14.912], [3.734, 3.291, 21.284], [4.071, 6.696, 18.206], [2.432, 6.121, 15.713], [5.484, -0.549, 21.754], [1.981, 6.139, 23.29], [7.235, 0.568, 21.472], [8.783, 8.773, 15.819], [3.891, 3.26, 19.148], [8.985, 0.884, 23.288], [3.62, 8.376, 19.167], [1.958, 9.668, 19.559], [5.048, 7.096, 15.905], [2.007, 7.14, 19.37], [1.984, 8.579, 23.226], [2.283, 5.794, 17.743], [8.985, -0.546, 21.754], [7.718, 9.434, 17.552], [10.359, 8.815, 14.646], [7.38, 8.343, 19.174], [3.735, 2.033, 22.864], [4.189, 5.88, 14.492], [7.164, 1.199, 15.128], [9.207, 9.151, 12.168], [10.964, 1.578, 18.185], [1.165, 0.146, 14.007], [1.944, 0.219, 17.642], [5.6, 2.056, 13.297], [1.665, 1.022, 15.892], [10.732, 2.379, 16.144], [7.319, 4.336, 17.459], [6.512, 4.114, 13.019], [1.256, 7.411, 14.475], [2.096, 1.208, 12.483], [10.277, 4.052, 17.357], [5.503, 1.974, 19.424], [4.508, 7.53, 13.37], [4.624, 9.074, 15.175], [5.257, 0.57, 16.003], [3.409, 1.532, 18.229], [8.6, 6.854, 16.119]]}, "run_times": ["melt and quench of 2 cells with the learned potential PET-MAD, 64 runs (164 atoms): 2,066 to 5,312 s each on 4 vCPUs (AMD EPYC, Intel Xeon).", "r²SCAN relaxation, 128 runs (164 atoms): 88 to 698 s each on 16 vCPUs (AMD EPYC, Intel Xeon).", "HSE06 single point, 4 runs (164 atoms): 453 to 908 s each on 16 vCPUs (AMD EPYC, Intel Xeon)."]}